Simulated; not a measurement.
{"formula": "Sb2Te2Se", "space_group": "R-3m", "property": "point defect", "of": {"defect": "Se on Sb's site"}, "method": {"name": "r²SCAN+rVV10 supercell at one k-point, searched from several starting structures in PBEsol, corrected for its size, and set against HSE06's band edges", "program": "VASP 6.6.1, with our DFT code for the band edges and the permittivity, and pydefect 0.10.1 for the correction", "known_error": "This sort of defect wasn't checked systematically, but donors' levels deeper than 0.1 eV were 0.4 eV from measured ones on average, and anion vacancies' 0.6 eV; formation energies were 0.5 eV off for Schottky and Frenkel pairs, nearly all in halides, and a like calculation of neutral oxygen vacancies was 0.8 eV off."}, "notes": ["Only the nearest neighbours are listed, so longer bonds may be left out.", "The remaining notes are on the crystal's structure and ground state.", "The ground state's two gaps alone don't show whether spin–orbit coupling has inverted the bands.", "Without spin–orbit coupling, a narrow gap in r²SCAN+rVV10 of a compound of Sb, Te, Hg or Tl can be too wide as well as too narrow.", "With spin–orbit coupling a gap in r²SCAN+rVV10 is usually too narrow, unless the bands are inverted, so it needn't be nearer the real one than the gap without."], "caution": "Some of these results are doubtful; see the notes after them.", "structure": {"cell": {"a": 4.199, "c": 30.499}, "sites": [["Sb", "6c", 0, 0, 0.3919], ["Te", "6c", 0, 0, 0.218], ["Se", "3a", 0, 0, 0]], "relaxed_in": "r²SCAN+rVV10", "starting_structure": "a measured one from the Crystallography Open Database"}, "values": {"host_band_gap_eV": 0.35, "stable_charges": [0, -1], "transition_levels": [{"charges": "0/-1", "above_valence_band_eV": 0.0, "below_conduction_band_eV": 0.34, "kind": "shallow acceptor"}], "formation_energy_with_fermi_level_at_valence_band_top_eV": {"+1": 1.29, "0": 1.19, "-1": 1.19}, "formation_energy_with_fermi_level_in_mid_gap_eV": 1.02, "growth_for_these_energies": {"favours_the_defect": "most", "chemical_potentials_from_elements_at_0_K_eV": {"Se": -0.23, "Sb": -0.38}, "in_equilibrium_with": ["elemental Te", "solid Sb₂Se₃ from the Materials Project"]}, "opposite_growth": {"chemical_potentials_from_elements_at_0_K_eV": {"Se": -0.56, "Sb": 0.0}, "in_equilibrium_with": ["elemental Sb", "solid Sb₂Te₃ from the Materials Project"], "adds_to_formation_energy_eV": 0.71}}, "ground_state": {"method": "r²SCAN+rVV10", "program": "our DFT code", "energy_above_hull_meV_per_atom": 0, "magnetic_order": "none"}, "notes_on_the_results": {"notes": ["Charges from +1 to −1 were calculated, in a supercell of 50 atoms whose images lie 11.1 Å apart. There, at one mean-value k-point, away from Γ, VASP relaxed ten defect structures with PBEsol, and then, with r²SCAN+rVV10, the best at each charge that the defect held. A relaxation stops, often at its first step in the second functional, once it is predicted to gain under 4 meV more in the first or 8 meV in the second, and that gain is counted. One that runs out of steps may have up to 50 meV left. The size correction (after Kumagai and Oba) uses a static permittivity of 20 to 151 by axis, from our DFT code's perturbation theory with r²SCAN. That functional gives this crystal a direct gap of only 0.21 eV, so the permittivity is a rough one, from a coarse k-mesh that avoids the points of high symmetry.", "Aligned by the mean electrostatic potential, HSE06's valence-band top lies 0.12 eV below r²SCAN+rVV10's, and its conduction-band bottom 0.06 eV above r²SCAN+rVV10's, whose gap is 0.16 eV with the supercell's settings. These values leave out spin–orbit coupling, which narrows the ground state's gap by 0.11 eV. Unless it is said below, a deep level stays put while those edges move, so its depth changes by that edge's shift.", "The level (0/−1) is shallow: no deeper state of its hole was found by a search that began in PBEsol, and a hydrogen-like model with a calculated band mass of 0.15 free-electron masses binds it by under 0.01 eV. No positive state was found to be stable in the gap (though the crossing (+1/−1) lies only 0.05 eV inside the valence band).", "At a charge of −1, it has 2 Te at 2.57 to 2.64 Å, where Sb had 3 Te at 2.98 Å and 3 Se at 3.01 Å, and lies 0.4 Å off the site.", "At a charge of +1 it or the atoms near it can rearrange, but the best such structure that was found misses being stable by 0.10 eV where it comes nearest: it has 3 Te at 2.76 to 2.86 Å and 3 Se at 2.98 Å, where Sb had 3 Te at 2.98 Å and 3 Se at 3.01 Å.", "The remaining notes are on the crystal's structure and ground state.", "Learned potentials relaxed some other structures of this formula and put them higher, and DFT didn't calculate them, so one may still be lower."]}, "run_times": {"this_property": ["Our DFT code, r²SCAN single point, 2 runs (5 atoms): 6 s (100 k-points) and 8 s (338 k-points) on 4 vCPUs (AMD EPYC).", "Our DFT code, r²SCAN single point with band energies, 4 runs (5 atoms): from 3 s (121 k-points, bands at 4 k-points) to 10 s (169 k-points, bands at 88 k-points) on 4 vCPUs (AMD EPYC), summing to 22 s.", "Our DFT code, HSE06 single point with band energies, 4 runs (5 atoms, 100 k-points): from 37 s (bands at 3 k-points) to 56 s (bands at 4 k-points) on 16 vCPUs (AMD EPYC), summing to 3.1 min.", "Our DFT code, r²SCAN DFPT permittivity and Born charges with their ground state (5 atoms, 64 k-points): 3.5 min on 4 vCPUs (AMD EPYC).", "Our DFT code, r²SCAN DFPT Γ-point phonons with their ground state (5 atoms, 64 k-points): 4.2 min on 4 vCPUs (AMD EPYC).", "pydefect, finite-size charge corrections, 9 runs: 2 to 3 s each on 4 vCPUs (AMD EPYC), summing to 23 s.", "Its runs, timed or not, include those on the perfect crystal, and any on an element, but not those behind its hull of competing phases."]}}